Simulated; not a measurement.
{"formula": "ThS2", "space_group": "Pnma", "property": "relaxed structure and ground state", "method": {"name": "LDA", "program": "dft", "in_general": "The crystal is relaxed with density functional theory in a plane-wave PAW code, using LDA, the local density approximation, with spin. DFT starts from a learned potential's guess (PET-MAD or PET-OMat) where that lies near the starting structure, and from the starting structure too where the guess goes far. A few collinear magnetic orders are tried wherever a moment survives, and the relaxation keeps the starting symmetry unless such an order lowers it. All this is at 0 K, for perfectly ordered crystals, without zero-point energy, spin–orbit coupling, a Hubbard U or long-range dispersion forces.", "caveats": ["Its PAW files were made for PBE, and in tests two programs' LDA formation energies typically differed by 0.01 eV per atom, and by 0.02 in oxides."]}, "notes": ["Thorium has no stable isotope, so this crystal is radioactive."], "values": {"volume_Å3_per_atom": 21.27, "density_g_per_cm3": 7.71, "formation_energy_eV_per_atom": -2.109, "band_gap_eV": 0.65, "least_direct_gap_eV": 0.65, "magnetic_order": "none"}, "structure": {"cell": {"a": 7.153, "b": 4.194, "c": 8.51}, "sites": [["Th", "4c", 0.2491, 0.25, 0.1216], ["S", "4c", 0.3605, 0.25, 0.4316], ["S", "4c", 0.4694, 0.25, 0.833]], "relaxed_in": "LDA", "starting_structure": "a measured one from the Crystallography Open Database", "before_relaxation": {"space_group": "Pnma", "cell": {"a": 7.267, "b": 4.273, "c": 8.615}, "sites": [["Th", "4c", 0.2474, 0.25, 0.1198], ["S", "4c", 0.3597, 0.25, 0.4302], ["S", "4c", 0.4703, 0.25, 0.8338]]}}, "measured": ["Measured at an unlisted temperature: a = 7.267 Å, b = 4.273 Å and c = 8.615 Å (Zeitschrift für Naturforschung A 39, 778, 1984; COD 7222862). The relaxed volume is 4.6% smaller. In the measured cell, the relaxed fractional coordinates put every atom within 0.02 Å of its measured place."], "notes_on_the_results": {"notes": ["Relaxed ThS₂: space group Pnma, 12 atoms in the primitive cell, 21.27 Å³ per atom, 7.71 g/cm³", "Neighbours: Th has 9 S at 2.76 to 3.17 Å. S1 has 4 Th (3 at 2.76 and 1 at 2.82 Å). S2 has 5 Th (1 at 2.92, 2 at 2.93 and 2 at 3.17 Å).", "Formation energy: −2.109 eV per atom, from fcc Th (space group Fm-3m) and orthorhombic S₈ (space group Fddd).", "Magnetism: no moments survive from a start with parallel spins.", "Band gap (LDA): 0.65 eV, direct, at Γ."]}, "run_times": {"this_calculation": ["LDA single point, 3 runs (12 atoms): from 7 s (40 k-points, spin-polarised) to 9 s (192 k-points) on 4 vCPUs (AMD EPYC), summing to 24 s.", "LDA relaxation (12 atoms, 72 k-points, 5 steps): 10 s on 4 vCPUs (AMD EPYC).", "LDA single point with band energies (12 atoms, 90 k-points, bands at 116 k-points): 8 s on 16 vCPUs (Intel Xeon).", "LDA single point with band energies (12 atoms, 90 k-points, bands at 4 k-points): 5 s on 4 vCPUs (AMD EPYC).", "Together these used 4.7 vCPU-minutes."]}}